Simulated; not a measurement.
{"formula": "Cr2AlC", "space_group": "P6_3/mmc", "property": "relaxed structure and ground state", "method": {"name": "r²SCAN", "program": "dft", "in_general": "The crystal is relaxed with density functional theory in a plane-wave PAW code, using r²SCAN, a meta-GGA functional, with spin. DFT starts from a learned potential's guess (PET-MAD or PET-OMat) where that lies near the starting structure, and from the starting structure too where the guess goes far. A few collinear magnetic orders are tried wherever a moment survives, and the relaxation keeps the starting symmetry unless such an order lowers it. All this is at 0 K, for perfectly ordered crystals, without zero-point energy, spin–orbit coupling, a Hubbard U or long-range dispersion forces.", "caveats": ["In our tests r²SCAN made most magnetic metals' net moments too large, a few by over half. A weak moment can be several times too large, and even a large one may not be real.", "r²SCAN puts the magnetic metals Cr, Fe and Co too low in energy beside many of their compounds, so one that has been made can seem unstable, most of all where that element is among its competing phases. In our tests, the formation energies of CoSb, Co₂P, Zr₂Co, HfCo₂, FeGe, FeSi and Cr₃Si lay about 0.1 to 0.2 eV per atom above measured ones, but those of Pt's alloys with Cr or Fe (CrPt₃, FePt, FePt₃ and Fe₃Pt) lay about as far below."]}, "notes": ["r²SCAN puts the magnetic metals Cr, Fe and Co too low in energy beside many of their compounds, so one that has been made can seem unstable, most of all where that element is among its competing phases. In our tests, the formation energies of CoSb, Co₂P, Zr₂Co, HfCo₂, FeGe, FeSi and Cr₃Si lay about 0.1 to 0.2 eV per atom above measured ones, but those of Pt's alloys with Cr or Fe (CrPt₃, FePt, FePt₃ and Fe₃Pt) lay about as far below.", "In our tests r²SCAN made most magnetic metals' net moments too large, a few by over half. A weak moment can be several times too large, and even a large one may not be real."], "structure": {"cell": {"a": 2.852, "c": 12.795}, "sites": [["Cr", "4f", "1/3", "2/3", 0.5857], ["Al", "2c", "1/3", "2/3", 0.25], ["C", "2a", 0, 0, 0]], "relaxed_in": "r²SCAN", "starting_structure": "a calculated one from the Materials Project", "before_relaxation": {"space_group": "P6_3/mmc", "cell": {"a": 2.825, "c": 12.601}, "sites": [["Cr", "4f", "1/3", "2/3", 0.5851], ["Al", "2c", "1/3", "2/3", 0.25], ["C", "2a", 0, 0, 0]]}}, "values": {"volume_Å3_per_atom": 11.27, "density_g_per_cm3": 5.27, "formation_energy_eV_per_atom": -0.131, "cohesive_energy_eV_per_atom": 4.68, "band_gap_eV": 0.0, "magnetic_order": "antiferromagnetic", "net_spin_moment_μB_per_formula_unit": 0.0, "largest_atomic_spin_moment_μB": 1.32}, "notes_on_the_results": {"notes": ["Relaxed Cr₂AlC: space group P6_3/mmc, 8 atoms in the primitive cell, 11.27 Å³ per atom, 5.27 g/cm³", "Neighbours: Cr has 3 C at 1.98 Å, 3 Al at 2.67 Å and 9 Cr (3 at 2.74 and 6 at 2.85 Å). Al has 6 Cr at 2.67 Å and 6 Al at 2.85 Å [anticuboctahedron]. C has 6 Cr at 1.98 Å [CCr₆ octahedron].", "Formation energy: −0.131 eV per atom, from antiferromagnetic bcc Cr (space group Im-3m), fcc Al (space group Fm-3m) and graphite (space group P6_3/mmc).", "Magnetism: antiferromagnetic, with no net moment. Spins are opposed in 2/3 of the Cr–Cr pairs at 2.74 Å and in 2/3 at 2.85 Å. The spins form alternating (110) layers, 1.4 Å apart. The moments within atomic spheres, whose radii are about 0.4 of each atom's shortest bond and so grow with it, are Cr ±1.32, Al ±0.03, C ±0.09 μB.", "This is the lowest state found from 15 collinear starts. On the structure relaxed from parallel spins, rougher runs with fewer k-points give the states these energies in meV per Cr, by the share of Cr–Cr pairs that are opposed: this order (2/3 at 2.70 Å and none at 4.20 Å), −57; 1/3 at 2.70 Å and none at 4.20 Å (0.9 μB on Cr), −26; parallel (0.6 to 1.1 μB on Cr), −0.6; parallel (0.8 μB on Cr), 0; all at 2.70 Å and none at 4.20 Å (1.0 μB on Cr), +11.9. With each relaxed and with the full k-points, this state lies 75 meV per Cr below the state that is the list's zero. The list leaves out further states, from +41 up.", "This order strains the crystal by up to 0.2% and shifts atoms by up to 0.04 Å, which is averaged out in the structure above.", "Band gap (r²SCAN): none, so it is a metal. The density of states at the Fermi level, averaged over about 0.1 eV, is 0.43 per eV per atom."]}, "run_times": {"this_calculation": ["r²SCAN single point, 17 runs: from 6 s (8 atoms, 432 k-points, light settings) to 41 s (16 atoms, 504 k-points, spin-polarised) on 4 vCPUs, summing to 4.8 min.", "r²SCAN relaxation, 3 runs (spin-polarised, 6 steps): from 12 s (8 atoms, 507 k-points) to 60 s (8 atoms, 1,156 k-points) on 4 vCPUs (Intel Xeon), summing to 2.0 min.", "r²SCAN relaxation, 3 runs (spin-polarised): from 8 s (8 atoms, 507 k-points, 7 steps) to 18 s (16 atoms, 216 k-points, 10 steps) on 16 vCPUs, summing to 43 s.", "r²SCAN single point, 3 runs (8 atoms, 432 k-points, spin-polarised, light settings): 19 s to 2.5 min each on 4 vCPUs, summing to 4.0 min.", "r²SCAN single point with band energies (16 atoms, 504 k-points, bands at 222 k-points, spin-polarised): 56 s on 4 vCPUs (AMD EPYC 9R45).", "Together these used 59 vCPU-minutes."]}}